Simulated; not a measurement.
{"formula": "MnV2O6", "space_group": "C2/m", "property": "a calculation that gave no result", "of": {"calculation": "the vibrations' shifts with pressure"}, "method": {"name": "the vibrations' shifts with pressure, for the crystal as relaxed in r²SCAN+U (U = 1.7 eV on Mn and 1 eV on V)", "program": "dft"}, "notes": ["Those differ slightly, which adds to the error of any difference between the runs, and can by itself fail a check.", "The remaining notes are on the crystal's structure and ground state.", "In our tests on oxides of divalent Mn or Ni, the gap in r²SCAN with a U was mostly too narrow, by up to 1.8 eV.", "r²SCAN+U can choose the wrong magnetic order, or give one to a crystal that really has none."], "caution": "The crystal's structure or ground state is in some doubt; see the notes after the results.", "structure": {"cell": {"a": 9.326, "b": 3.505, "c": 6.743, "beta": 112.81}, "sites": [["Mn", "2a", 0, 0, 0], ["V", "4i", 0.1894, 0, 0.6487], ["O", "4i", 0.0332, 0, 0.7129], ["O", "4i", 0.3061, 0, 0.4348], ["O", "4i", 0.344, 0, 0.8838]], "relaxed_in": "r²SCAN+U (U = 1.7 eV on Mn and 1 eV on V)", "starting_structure": "a measured one from the Crystallography Open Database"}, "ground_state": {"method": "r²SCAN+U", "program": "dft", "energy_above_hull_meV_per_atom": 0, "magnetic_order": "ferromagnetic", "kind_of_order_is_decided_in_this_method": false}, "notes_on_the_results": {"notes": ["No shifts with pressure are given, since the stress doesn't follow the strain smoothly, as happens near a transition.", "The remaining notes are on the crystal's structure and ground state.", "The magnetic order is undecided, since the lowest states are too close to rank with confidence.", "The gap depends on the order: in r²SCAN+U and on the same k-points, another state, with opposed spins and no net moment, has a gap that is 0.28 eV wider."]}, "run_times": {"this_calculation": ["r²SCAN+U relaxation in a fixed cell, 2 runs (9 atoms, 450 k-points, spin-polarised): 32 s (2 steps) and 86 s (7 steps) on 16 vCPUs (AMD EPYC).", "r²SCAN+U relaxation in a fixed cell, 7 runs (9 atoms, 450 k-points, spin-polarised): from 18 s (5 steps) to 30 s (6 steps) on 16 vCPUs (AMD EPYC), summing to 2.8 min.", "Together these used 76 vCPU-minutes."]}}